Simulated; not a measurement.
{"formula": "Li2IrO3", "space_group": "C2/m", "property": "relaxed structure and ground state", "method": {"name": "vdW-DF2", "program": "VASP 6.6.1", "in_general": "The crystal is relaxed with density functional theory in VASP, a plane-wave PAW code, using vdW-DF2, a nonlocal van der Waals functional, with spin. DFT starts from a learned potential's guess (PET-MAD or PET-OMat) where that lies near the starting structure, and from the starting structure too where the guess goes far. A few collinear magnetic orders are tried wherever a moment survives, and the relaxation keeps the starting symmetry unless such an order lowers it. All this is at 0 K, for perfectly ordered crystals, without zero-point energy, spin–orbit coupling or a Hubbard U. VASP gives the energies, forces and stresses, and our own optimiser moves the atoms and the cell, with the stress corrected for the finite cutoff."}, "structure": {"cell": {"a": 5.451, "b": 8.66, "c": 5.328, "beta": 111.5}, "sites": [["Li", "2a", 0, 0, 0], ["Li", "2d", 0, 0.5, 0.5], ["Li", "4g", 0, 0.3385, 0], ["Ir", "4h", 0, 0.1559, 0.5], ["O", "4i", 0.2589, 0, 0.7654], ["O", "8j", 0.254, 0.1736, 0.2783]], "relaxed_in": "vdW-DF2", "starting_structure": "a calculated one from the Open Quantum Materials Database", "before_relaxation": {"space_group": "C2/m", "cell": {"a": 5.083, "b": 8.891, "c": 5.096, "beta": 109.39}, "sites": [["Li", "2a", 0, 0, 0], ["Li", "2d", 0, 0.5, 0.5], ["Li", "4g", 0, 0.3411, 0], ["Ir", "4h", 0, 0.1682, 0.5], ["O", "4i", 0.2366, 0, 0.7368], ["O", "8j", 0.2483, 0.1704, 0.2579]]}}, "values": {"volume_Å3_per_atom": 9.75, "density_g_per_cm3": 7.21, "formation_energy_eV_per_atom": -1.702, "band_gap_eV": 0.2, "least_direct_gap_eV": 0.22, "magnetic_order": "none"}, "notes_on_the_results": {"notes": ["Relaxed Li₂IrO₃: space group C2/m, 12 atoms in the primitive cell, 9.75 Å³ per atom, 7.21 g/cm³", "Neighbours: Li1 has 6 O (2 at 2.20 and 4 at 2.21 Å) [LiO₆ octahedron, angles 86 to 94°]. Li2 has 6 O (4 at 2.07 and 2 at 2.26 Å) [LiO₆ octahedron, angles 87 to 93°]. Li3 has 6 O (2 at 2.01, 2 at 2.16 and 2 at 2.34 Å) [LiO₆ octahedron, uneven bonds, angles 85 to 97°]. Ir has 6 O (2 at 2.05, 2 at 2.09 and 2 at 2.13 Å) and 1 Ir at 2.70 Å [IrO₆ octahedron, angles 81 to 99°]. O1 has 4 Li (2 at 2.01, 1 at 2.20 and 1 at 2.26 Å) and 2 Ir at 2.09 Å. O2 has 2 Ir at 2.05 and 2.13 Å and 4 Li at 2.07 to 2.34 Å. The shortest Li–Li distance is 2.80 Å and Li–Ir 2.98 Å.", "Formation energy: −1.702 eV per atom, from bcc Li (space group Im-3m), fcc Ir (space group Fm-3m) and O₂ molecules.", "Magnetism: no moments survive from a start with parallel spins.", "Band gap (vdW-DF2): 0.20 eV, indirect, from a point near k = (0.42, 0, −0.58) to the zone-boundary point k = (0.5, 0.5, −0.5). The least direct gap is 0.22 eV, at the zone-boundary point k = (0.5, 0.5, −0.5). Here k is in the reciprocal axes of the conventional cell."]}, "run_times": {"this_calculation": ["VASP, vdW-DF2 single point, 3 runs (12 atoms): from 33 s (36 k-points, spin-polarised, light settings) to 2.8 min (192 k-points) on 16 vCPUs, summing to 5.4 min.", "The learned potential PET-OMat, finite-difference Hessian to precondition DFT's relaxation, 3 runs (12 atoms): 10 to 11 s each on 4 vCPUs (AMD EPYC), summing to 32 s.", "VASP, vdW-DF2 relaxation, 3 runs (12 atoms): from 2.5 min (84 k-points, 3 steps) to 38 min (192 k-points, spin-polarised, 16 steps) on 16 vCPUs (AMD EPYC), summing to 74 min.", "VASP, vdW-DF2 single point with band energies (12 atoms, 180 k-points, bands at 373 k-points): 3.6 min on 16 vCPUs (AMD EPYC).", "Together these used 22 vCPU-hours."]}}